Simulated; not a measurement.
{"formula": "PtCrSnO6", "space_group": "P4_2nm", "property": "orbital make-up of the electronic states", "method": {"name": "r²SCAN, with Löwdin's projections of the states", "program": "our DFT code", "known_error": "In our tests on 61 crystals, our DFT code and VASP agreed within 0.05 eV on a centre and 1 point on a share nine times in ten, but another choice of orbitals often changes a share by 10 to 60% of itself, and typically moves a centre by 0.1 eV, or by 0.3 for an early metal's d and 0.7 for a metal's p."}, "notes": ["Our DFT code projects the states on free atoms' orbitals, made orthogonal by Löwdin's method, and our own script averages over energy, so counts and shares are approximate.", "A shell's centre is the mean energy of the middle 80% of its filled states, over all its element's atoms, and its marks are the means around their 10% and 90% points. Its count includes its share of the bonds, so a formally empty shell has one too.", "What a shell has below the lowest energy that is counted, as in the 2s bands of N, O and F, is left out, so its count can be short.", "Energies are from the valence-band top, and states are counted down to −12 eV, or −17 for Sn 5s. A shell may have gaps between its marks, so its centre is a mean and needn't be a level. Weight in a distant band can pull a mark far out, and the centre too.", "The shares of the highest filled and the lowest empty state are means over any states that are degenerate with them. Those within 0.3 eV can differ, since a flatter band nearby can outweigh that state.", "The rest of the states lies in shells that aren't named, such as most elements' outer s, or in no orbital, as between the atoms. Most metals' empty p shells aren't projected on, so their neighbours' counts and shares take in part of that weight.", "These states are calculated without spin–orbit coupling, which would split Pt 5d and Sn 5p.", "The remaining notes are on the crystal's structure and ground state.", "r²SCAN can choose the wrong magnetic order, or give one to a crystal that really has none."], "caution": "The crystal's structure or ground state is in some doubt; see the notes after the results.", "values": {"filled_shells": {"Pt 5d": {"electrons_per_atom": 7.5, "centre_eV": -4.22, "lower_mark_eV": -7.3, "upper_mark_eV": -0.9}, "Cr 3d": {"electrons_per_atom": 4.0, "centre_eV": -3.12, "lower_mark_eV": -6.4, "upper_mark_eV": -0.7}, "Sn 5s": {"electrons_per_atom": 0.6, "centre_eV": -7.45, "lower_mark_eV": -8.7, "upper_mark_eV": -3.1}, "Sn 5p": {"electrons_per_atom": 0.8, "centre_eV": -5.29, "lower_mark_eV": -7.4, "upper_mark_eV": -2.1}, "O 2p": {"electrons_per_atom": 4.9, "centre_eV": -3.93, "lower_mark_eV": -7.0, "upper_mark_eV": -1.3}}, "shares_within_0.3_eV_of_the_valence_band_top_percent": {"O 2p": 51, "Cr 3d": 27, "Pt 5d": 18, "Sn 5p": 1, "the rest": 3}, "shares_within_0.3_eV_of_the_conduction_band_bottom_percent": {"Cr 3d": 46, "O 2p": 41, "Pt 5d": 8, "Sn 5p": 1, "the rest": 4}, "shares_of_the_highest_filled_state_percent": {"O 2p": 53, "Cr 3d": 22, "Pt 5d": 21, "Sn 5p": 1, "the rest": 3}, "shares_of_the_lowest_empty_state_percent": {"Cr 3d": 56, "O 2p": 36, "Pt 5d": 3, "Sn 5p": 1, "the rest": 4}, "other_spins_edge_below_the_valence_band_top_eV": 0.32, "other_spins_edge_above_the_conduction_band_bottom_eV": 1.18, "top_and_bottom_have_opposite_spins": false}, "structure": {"cell": {"a": 4.569, "c": 9.321}, "sites": [["Pt", "2a", 0, 0, 0], ["Cr", "2a", 0, 0, 0.3354], ["Sn", "2a", 0, 0, 0.6662], ["O", "4c", 0.185, 0.185, 0.1726], ["O", "4c", 0.2026, 0.2026, 0.8363], ["O", "4c", 0.1931, 0.1931, 0.4937]], "relaxed_in": "r²SCAN", "starting_structure": "a calculated one from the Alexandria database"}, "ground_state": {"method": "r²SCAN", "program": "our DFT code", "energy_above_hull_meV_per_atom": 46, "magnetic_order": "ferromagnetic"}, "notes_on_the_results": {"notes": ["The remaining notes are on the crystal's structure and ground state.", "Without a U, the gap in r²SCAN of a compound with moments on an open d shell can be several times too narrow."]}, "run_times": {"this_property": ["Our DFT code, r²SCAN single point with density of states (18 atoms, 196 k-points, 864-point k-mesh for the density of states, spin-polarised): 57 s on 16 vCPUs (AMD EPYC)."]}}